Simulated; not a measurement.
{"formula": "Ca8RhAu2", "space_group": "C2/m", "property": "Mössbauer parameters", "of": {"nucleus": "197Au"}, "method": {"name": "r²SCAN", "program": "dft", "known_error": "Those of linear gold(I) were 11 to 38% too small, and those of square-planar gold(III) up to 1.9 mm/s off, most of all where the measured one is near zero."}, "notes": ["Spin–orbit coupling is left out, which can move the gradients at and beside Au. In our tests it moved some heavy elements' by next to nothing, and Bi's in Bi₂Se₃ by over half.", "The line was fitted to shifts from −1.47 to +2.45 mm/s, so one outside that range may be further off."], "values": {"sites": {"Au": {"isomer_shift_mm_per_s": null, "quadrupole_splitting_mm_per_s": -0.28, "Vzz_1e21_V_per_m2": -2.52, "asymmetry": 0.46, "Vzz_axis": "towards a neighbouring Ca"}}}, "structure": {"cell": {"a": 18.635, "b": 5.056, "c": 7.177, "beta": 106.82}, "sites": [["Ca", "4i", 0.0903, 0, 0.4251], ["Ca", "4i", 0.162, 0, 0.9622], ["Ca", "4i", 0.2906, 0, 0.6841], ["Ca", "4i", 0.4669, 0, 0.1905], ["Rh", "2a", 0, 0, 0], ["Au", "4i", 0.3146, 0, 0.2904]], "relaxed_in": "r²SCAN", "starting_structure": "a calculated one from the Alexandria database"}, "ground_state": {"method": "r²SCAN", "program": "dft", "energy_above_hull_meV_per_atom": 73, "magnetic_order": "none"}, "notes_on_the_results": {"notes": ["The parameters are for atoms at rest. Velocities are for the γ ray of 77.3 keV. The splitting has the sign of eQVzz, for the ground level's tabulated quadrupole moment Q of +547 mb (Stone, IAEA, INDC(NDS)-0833, 2021).", "At Au the isomer shift comes out as +6.18 mm/s.", "At Au, a coarser mesh of k-points changes the quadrupole splitting by 0.03 mm/s.", "By Löwdin's projections in the DFT code, Au's d orbitals hold 9.67 electrons, and dxy + dx²−y² − (dxz + dyz)/2 − dz² is −0.01, with z along the axis of Vzz. These counts move charge from anions to cations, so they compare only between sites with like neighbours, and to about 0.03 electron. A positive imbalance makes Vzz more positive, but uneven p orbitals, which aren't counted, often outweigh it.", "The isomer shift is against a source in Pt, from the density at the nucleus by a straight line that is fitted to the measured shifts of 12 sites. It misses those by nearly a fifth of their range, so the shift isn't given as a value."]}, "run_times": {"this_property": ["r²SCAN single point with electric field gradients (11 atoms, 648 k-points): 5.2 min on 4 vCPUs (Intel Xeon).", "r²SCAN single point with electric field gradients on a coarser k-mesh as a check (11 atoms, 288 k-points): 37 s on 4 vCPUs (Intel Xeon).", "r²SCAN single point (11 atoms, 288 k-points): 22 s on 16 vCPUs (Intel Xeon).", "Together these used 29 vCPU-minutes."]}}